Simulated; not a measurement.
{"formula": "PtAu2Sn3", "space_group": "R-3c", "property": "electric field gradients and quadrupole couplings", "method": {"name": "r²SCAN", "program": "dft", "known_error": "These runs use's own PAW data, which differ from the ground state's."}, "notes": ["The gradients are for atoms at rest. Vzz is the tensor's principal value of largest size. A coupling is the size of eQVzz/h, for the isotope's tabulated quadrupole moment Q (Stone, IAEA, INDC(NDS)-0833, 2021).", "Spin–orbit coupling is left out, which can move the gradients at and beside Pt, Au and Sn. In our tests it moved some heavy elements' by next to nothing, and Bi's in Bi₂Se₃ by over half.", "We haven't compared a gradient at Pt with measurement, so the known error doesn't cover it."], "caution": "Some of these results are doubtful; see the notes after them.", "values": {"sites": {"Pt": {"Vzz_1e21_V_per_m2": -6.33, "asymmetry": 0.0}, "Au": {"Vzz_1e21_V_per_m2": -17.0, "asymmetry": 0.0, "Vzz_axis": "along c (along its bonds to Au and Pt)", "isotope": "197Au", "quadrupole_coupling_size_MHz": 225, "highest_NQR_line_MHz": 112}, "Sn": {"Vzz_1e21_V_per_m2": -7.22, "asymmetry": 0.09}}}, "structure": {"cell": {"a": 7.343, "c": 16.856}, "sites": [["Pt", "6b", 0, 0, 0], ["Au", "12c", 0, 0, 0.1687], ["Sn", "18e", 0.3447, 0, 0.25]], "relaxed_in": "r²SCAN", "starting_structure": "a calculated one from the Alexandria database"}, "ground_state": {"method": "r²SCAN", "program": "dft", "energy_above_hull_meV_per_atom": 19, "magnetic_order": "none"}, "notes_on_the_results": {"notes": ["By Löwdin's projections in the DFT code, Au's d orbitals hold 9.61 electrons, and dxy + dx²−y² − (dxz + dyz)/2 − dz² is 0.00, with z along the axis of Vzz. These counts move charge from anions to cations, so they compare only between sites with like neighbours, and to about 0.03 electron. A positive imbalance makes Vzz more positive, but uneven p orbitals, which aren't counted, often outweigh it.", "The gradient at Pt is what is left of large parts that cancel.", "The gradient at Au is less sure than the known error says. Those of linear gold(I) were 11 to 38% too small, and those of square-planar gold(III) up to 1.9 mm/s off, most of all where the measured one is near zero.", "At Pt and Sn, a coarser mesh of k-points may change the gradient by up to a quarter, or by 0.04 × 10²¹ V/m² where it is small."]}, "run_times": {"this_property": ["r²SCAN single point with electric field gradients (12 atoms, 9×9×9 k-mesh): 76 s on 4 vCPUs (Intel Xeon).", "r²SCAN single point with electric field gradients on a coarser k-mesh as a check (12 atoms, 7×7×7 k-mesh): 66 s on 4 vCPUs (Intel Xeon).", "r²SCAN single point (12 atoms, 7×7×7 k-mesh): 29 s on 4 vCPUs (Intel Xeon).", "Together these used 11 vCPU-minutes."]}}